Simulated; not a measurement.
{"formula": "Sr2TeF2", "space_group": "I4/mmm", "property": "point defect", "of": {"defect": "O on F's site"}, "method": {"name": "HSE06 supercell at one k-point, with the atoms held where r²SCAN left them after a search in PBEsol, and corrected for its size", "program": "VASP 6.6.1, with our DFT code for the band gap and the permittivities, and pydefect 0.10.1 for the correction"}, "notes": ["Charges from +1 to −1 were calculated, in a supercell of 60 atoms whose images lie 11.8 Å apart. There, at one mean-value k-point, away from Γ, VASP relaxed eight defect structures with PBEsol, and then, with r²SCAN, the best at each charge that the defect held. A relaxation stops, often at its first step in the second functional, once it is predicted to gain under 4 meV more in the first or 8 meV in the second, and that gain is counted. One that runs out of steps may have up to 50 meV left. The size correction (after Kumagai and Oba) uses a static permittivity of 10.7 to 11.8 by axis.", "Only the nearest neighbours are listed, so longer bonds may be left out.", "The remaining notes are on the crystal's structure and ground state.", "The gap in r²SCAN is typically 20 to 30% too narrow, by our tests."], "caution": "Some of these results are doubtful; see the notes after them.", "values": {"host_band_gap_eV": 3.12, "stable_charges": [0, -1], "transition_levels": [{"charges": "0/-1", "above_valence_band_eV": 0.07, "below_conduction_band_eV": 3.05, "kind": "shallow acceptor"}]}, "structure": {"cell": {"a": 4.161, "c": 13.18}, "sites": [["Sr", "4e", 0, 0, 0.3534], ["Te", "2a", 0, 0, 0], ["F", "4d", 0, 0.5, 0.25]], "relaxed_in": "r²SCAN", "starting_structure": "a calculated one, made by putting other elements into a structure from the Materials Project or the Crystallography Open Database and relaxing it with the learned potential PET-OMat"}, "ground_state": {"method": "r²SCAN", "program": "our DFT code", "energy_above_hull_meV_per_atom": 16, "magnetic_order": "none"}, "notes_on_the_results": {"notes": ["VASP then ran HSE06 on two of the defect's structures and on the perfect cell, with the atoms held. Those are the states that were stable in r²SCAN or might become so, and the hybrid hasn't tested any other charge. The valence-band top is the perfect cell's highest level, moved by r²SCAN's step from its k-point to the true top, and the gap of 3.1 eV is HSE06's by our DFT code. These values leave out spin–orbit coupling, which narrows the ground state's gap by 0.04 eV.", "As the Fermi level rises through the gap, the defect's charge goes from 0 to −1. (0/−1) is shallow: no deeper state of its hole was found, and a hydrogen-like model with a calculated band mass of 0.65 free-electron masses binds it by roughly 0.067 eV. No positive state was found to be stable in the gap.", "Counting from the valence-band top, the study from r²SCAN's energies, in the same gap, has (0/−1) shallow, about 0.067 eV from the valence-band top by a hydrogen-like model.", "At a charge of −1, it has 4 Sr at 2.36 Å and 4 F at 3.02 Å, where F had 4 Sr at 2.49 Å and 4 F at 2.94 Å.", "In HSE06 some of the charge is in a band at a charge of 0, so that state is left out.", "These further numbers aren't settled. A state at a charge of 0 isn't counted, since some of the charge is in a band. If it is counted, then by HSE06's own states, at 0 and −1, (0/−1) lies 0.15 eV above the valence-band top. The energy of so spread a hole depends on the cell. At its one k-point, the perfect crystal's highest filled level lies 0.11 eV below the valence-band top, and the hole gains up to 0.10 eV by exchange with itself.", "A shallow level's depth isn't the hybrid's own, since the model takes its mass and permittivity from the study in r²SCAN. HSE06 often makes so wide a gap too narrow, by a few tenths of an eV or, in the widest, by over 2 eV, so levels may lie further from one edge or both than is given, and one just inside the true gap may be missed."], "on_the_method": {"known_error": "Only two deep acceptors' levels were checked, which were 0.06 and 0.13 eV deeper than measured."}}, "run_times": {"this_property": ["Our DFT code, r²SCAN single point (5 atoms, 72 k-points): 5 s on 4 vCPUs (Intel Xeon).", "Our DFT code, HSE06 single point (5 atoms, 72 k-points): 7 s on 16 vCPUs (AMD EPYC).", "Our DFT code, r²SCAN single point with band energies (5 atoms, 147 k-points, bands at 4 k-points): 6 s on 4 vCPUs (Intel Xeon).", "Our DFT code, r²SCAN DFPT Γ-point phonons, permittivity and Born charges with their ground state (5 atoms, 72 k-points, 243-point k-mesh for the density and further k-points of its own for the field's response): 68 s on 4 vCPUs (Intel Xeon).", "pydefect, finite-size charge corrections, 8 runs: 2 to 3 s each on 4 vCPUs (AMD EPYC), summing to 19 s.", "Its runs, timed or not, include those on the perfect crystal, and the semilocal search for the defect's structures."]}}